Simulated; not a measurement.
{"formula": "Y2Si2O7", "space_group": "P2_1/m", "property": "Raman spectrum", "method": {"name": "harmonic modes at Γ, from force constants, Born charges and Raman tensors by perturbation theory in r²SCAN, with Placzek's formula for a powder's areas at 532 nm and 300 K, off resonance", "program": "The DFT code, with our own scripts for the modes, their symmetries and their areas", "known_error": "In our tests on 40 insulators, half of 110 measured Raman lines were met within 1.4%, and nine in ten within 7%; the line of largest area was the one that is measured strongest in 8 of 10 crystals (whose spectra we took from memory), and no efficiency was set against a measured one."}, "notes": ["Strongest means of largest area. Widths aren't calculated, and a narrow line may stand taller.", "Only a few kinds of bond are examined in naming a mode's motion, so it may also stretch others.", "Wavevectors q are in the reciprocal axes of the conventional cell.", "The remaining notes are on the crystal's structure and ground state.", "The gap in r²SCAN is typically 20 to 30% too narrow, by our tests."], "caution": "Some of these results are doubtful; see the notes after them.", "structure": {"cell": {"a": 5.061, "b": 8.052, "c": 7.369, "beta": 106.94}, "sites": [["Y", "2a", 0, 0, 0], ["Y", "2d", 0.5, 0, 0.5], ["Si", "2e", 0.0246, 0.25, 0.6057], ["Si", "2e", 0.6011, 0.25, 0.1829], ["O", "2e", 0.3154, 0.25, 0.5568], ["O", "2e", 0.758, 0.25, 0.414], ["O", "2e", 0.819, 0.25, 0.0611], ["O", "4f", 0.0361, 0.58, 0.2982], ["O", "4f", 0.4223, 0.0822, 0.1703]], "relaxed_in": "r²SCAN", "starting_structure": "a calculated one from the Materials Project"}, "values": {"lines_allowed_by_symmetry": 27, "strongest_line_cm-1": 927, "strongest_line_percent_of_area": 15, "strongest_line_efficiency_1e-9_per_cm_per_sr": 21, "total_efficiency_1e-9_per_cm_per_sr": 140, "lines": [{"frequency_cm-1": 169, "symmetry": "Bg", "area_percent_of_strongest": 9, "kinetic_energy_and_motion": "O 74%, Si 26%; shifts Si₂O₇ groups"}, {"frequency_cm-1": 171, "symmetry": "Ag", "area_percent_of_strongest": 28, "kinetic_energy_and_motion": "O 79%, Si 21%"}, {"frequency_cm-1": 179, "symmetry": "Bg", "area_percent_of_strongest": 6, "kinetic_energy_and_motion": "O 78%, Si 22%; turns Si₂O₇ groups"}, {"frequency_cm-1": 196, "symmetry": "Ag", "area_percent_of_strongest": 32, "kinetic_energy_and_motion": "O 74%, Si 26%; shifts Si₂O₇ groups"}, {"frequency_cm-1": 204, "symmetry": "Bg", "area_percent_of_strongest": 65, "kinetic_energy_and_motion": "O 99%; bends Si₂O₇ groups"}, {"frequency_cm-1": 209, "symmetry": "Ag", "area_percent_of_strongest": 2, "kinetic_energy_and_motion": "O 87%"}, {"frequency_cm-1": 254, "symmetry": "Ag", "area_percent_of_strongest": 65, "kinetic_energy_and_motion": "O 74%, Si 26%; shifts Si₂O₇ groups"}, {"frequency_cm-1": 262, "symmetry": "Bg", "area_percent_of_strongest": 7, "kinetic_energy_and_motion": "O 97%; bends Si₂O₇ groups"}, {"frequency_cm-1": 326, "symmetry": "Ag", "area_percent_of_strongest": 28, "kinetic_energy_and_motion": "O 84%, Si 16%; bends Si₂O₇ groups"}, {"frequency_cm-1": 362, "symmetry": "Bg", "area_percent_of_strongest": 1, "kinetic_energy_and_motion": "O 85%, Si 15%; turns Si₂O₇ groups"}, {"frequency_cm-1": 363, "symmetry": "Ag", "area_percent_of_strongest": 28, "kinetic_energy_and_motion": "O 91%; bends Si₂O₇ groups"}, {"frequency_cm-1": 418, "symmetry": "Bg", "area_percent_of_strongest": 36, "kinetic_energy_and_motion": "O 91%; bends Si₂O₇ groups"}, {"frequency_cm-1": 428, "symmetry": "Ag", "area_percent_of_strongest": 2, "kinetic_energy_and_motion": "O 83%, Si 17%; bends Si₂O₇ groups"}, {"frequency_cm-1": 435, "symmetry": "Ag", "area_percent_of_strongest": 4, "kinetic_energy_and_motion": "O 78%, Si 22%; bends Si₂O₇ groups"}, {"frequency_cm-1": 468, "symmetry": "Bg", "area_percent_of_strongest": 45, "kinetic_energy_and_motion": "O 90%; bends Si₂O₇ groups"}, {"frequency_cm-1": 492, "symmetry": "Ag", "area_percent_of_strongest": 9, "kinetic_energy_and_motion": "O 63%, Si 37%; bends Si₂O₇ groups"}, {"frequency_cm-1": 501, "symmetry": "Ag", "area_percent_of_strongest": 7, "kinetic_energy_and_motion": "O 67%, Si 33%; bends Si₂O₇ groups"}, {"frequency_cm-1": 542, "symmetry": "Bg", "area_percent_of_strongest": 10, "kinetic_energy_and_motion": "O 83%, Si 17%; bends Si₂O₇ groups"}, {"frequency_cm-1": 616, "symmetry": "Bg", "area_percent_of_strongest": 8, "kinetic_energy_and_motion": "O 86%; bends Si₂O₇ groups"}, {"frequency_cm-1": 658, "symmetry": "Ag", "area_percent_of_strongest": 47, "kinetic_energy_and_motion": "Si 58%, O 42%; stretches Si–O symmetrically"}, {"frequency_cm-1": 859, "symmetry": "Ag", "area_percent_of_strongest": 3, "kinetic_energy_and_motion": "O 89%; stretches Si–O"}, {"frequency_cm-1": 927, "symmetry": "Ag", "area_percent_of_strongest": 100, "kinetic_energy_and_motion": "O 79%, Si 21%; stretches Si–O"}, {"frequency_cm-1": 967, "symmetry": "Ag", "area_percent_of_strongest": 31, "kinetic_energy_and_motion": "O 57%, Si 43%; stretches Si–O antisymmetrically"}, {"frequency_cm-1": 972, "symmetry": "Bg", "area_percent_of_strongest": 8, "kinetic_energy_and_motion": "O 58%, Si 42%; stretches Si–O antisymmetrically"}, {"frequency_cm-1": 980, "symmetry": "Ag", "area_percent_of_strongest": 35, "kinetic_energy_and_motion": "O 65%, Si 35%; stretches Si–O antisymmetrically"}, {"frequency_cm-1": 1063, "symmetry": "Bg", "area_percent_of_strongest": 31, "kinetic_energy_and_motion": "O 58%, Si 42%; stretches Si–O antisymmetrically"}, {"frequency_cm-1": 1082, "symmetry": "Ag", "area_percent_of_strongest": 2, "kinetic_energy_and_motion": "O 86%; stretches Si–O antisymmetrically"}], "optical_modes_by_where_symmetry_allows_them": {"Raman": "16Ag + 11Bg", "infrared": "16Au + 20Bu"}, "mean_electronic_permittivity": 3.08}, "ground_state": {"method": "r²SCAN", "program": "dft", "energy_above_hull_meV_per_atom": 33, "magnetic_order": "none"}, "notes_on_the_results": {"notes": ["In the vibration at 927 cm⁻¹, with the largest move of an atom taken as 0.1 Å, the first-order changes of length include −0.04 to +0.14 Å for Si–O (1.61 to 1.66 Å long, and changing most at 1.61) and −0.05 to 0.00 Å for Y–O (2.24 to 2.58 Å long, and changing most at 2.24).", "For the three strongest lines, the sites with at least 15% of the kinetic energy are: O1 (29%) and O5 (22%) in the Ag line at 927 cm⁻¹; O5 (22%) and O3 (18%) in the Ag line at 254 cm⁻¹; O2 (57%) and O4 (26%) in the Bg line at 204 cm⁻¹. An element's sites are numbered in the structure's order.", "Its harmonic spectrum, by frozen waves, has a mode of 29i cm⁻¹ at q = (1/2, 0, 1/2), so the crystal may distort at 0 K, and all of this is for the undistorted structure.", "The remaining notes are on the crystal's structure and ground state.", "The crystal lies 33 meV per atom above another structure of this formula, a measured one (COD 2013549) in space group C2/m."]}, "run_times": {"this_property": ["r²SCAN DFPT Γ-point phonons, permittivity and Born charges with their ground state (22 atoms, 36 k-points, further k-points of its own for the field's response): 39 s on 16 vCPUs (AMD EPYC).", "r²SCAN DFPT Raman tensors and χ⁽²⁾ with their ground state (22 atoms, 18 k-points, 45-point k-mesh for the density and further k-points of its own for the field's response): 58 s on 16 vCPUs (AMD EPYC).", "Together these used 26 vCPU-minutes."]}}